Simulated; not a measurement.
{"material": "amorphous SiO₂/largely crystalline HfO₂ with an oxide layer of 50% Dy and 50% Ra, at 3.6×10¹⁴ cations/cm²", "family": "thinner and thicker dipole layers between amorphous silica and largely crystalline hafnia", "design": {"dopant": "Ra", "codopant": "Dy", "share": 50, "cations": 4}, "added_cations_1e14_per_cm2": {"Dy": 1.81, "Ra": 1.81}, "method": "Learned potentials made this structure. NEP89 quenched the two films, and PET-MAD relaxed them, and then, with every mass set to 25 u, melted the middle of the stack at 5000 K, held it at 3200 K for 4.5 ps, cooled it to 1400 K in 9 ps and then to 100 K, and relaxed it. r²SCAN in our DFT code at 500 eV (PAW, Γ point, dipole correction) then relaxed it for up to 12 steps, towards 0.12 eV/Å. Atoms tagged 0 stayed where the potentials put them, and those tagged 2 moved as one body. The undoped stacks' and crystalline oxides' values were calculated beforehand in our DFT code, with the same PAW files. A threshold shift is the vacuum step of a blank, which is the same stack with a layer of HfO₂, less this stack's. The learned potential is poor for open 4f shells, so it melted Y in place of Dy, and only the DFT relaxation tells the two apart. There Dy is trivalent, with its 4f electrons held in the core, so their levels are left out of the gap. The blank's layer has as many cations as this one. What HSE06 adds to the blank is taken from a blank with eight. No cell was tested for whether bonds still join the silica to the hafnia.", "check_against_measurements": "At this dose the method failed its check. With La, Al and Y, mean shifts from the blank were 0.165 V off, where predicting no shift gives 0.166, though the three came out in the measured order. From the stack with no layer, which wasn't the check's zero, they were 0.05 V off. The measured values were interpolated or scaled from other doses, and the other elements and quantities are unchecked at this one. Measured with Dy alone, in other stacks: about −0.25 V from a 1 nm cap, of which an unknown share reached the interface (Van Elshocht et al., Journal of Vacuum Science and Technology B 27, 209, 2009). No measured shift was compared for Ra.", "limits": "There is no silicon channel, gate metal or fixed charge, and the layer was put at the interface by hand. The potentials have no explicit long-range electrostatics. PET-MAD's energies favour large dipoles more than r²SCAN's do, so it probably exaggerates differences between layers. The slab's free faces can set its gap. The melt's height is fixed by an assumed volume for each oxide, which the added thickness mostly repeats.", "note": "This is one small glass. Its step scatters from glass to glass by 0.6 to 1.2 V, depending on the layer, so only the mean of many is a prediction. A state's shares are as our DFT code divides it among the atoms, and another division would give other shares.", "caution": "Some of these results are doubtful; see the notes after them.", "zero_of_the_shifts": "The blank only adds HfO₂ to HfO₂, which should shift nothing, yet its vacuum step lies 0.21 ± 0.05 V from that of the stack with no layer, for an unknown cause. So the zero of these shifts is unsure by about that much, and those from the blank were mostly more negative than the measured ones.", "threshold_shift_of_all_cells_V": {"mean": -0.518, "standard_error": 0.079, "cells": 128, "mean_from_the_stack_with_no_layer": -0.305}, "r2SCAN": {"vacuum_step_hafnia_less_silica_eV": -0.658, "slab_gap_eV": 4.585, "highest_filled_state_shares": {"Si": 0.0, "O": 0.95, "Hf": 0.05, "Dy": 0.0, "Ra": 0.0}, "lowest_empty_state_shares": {"Si": 0.0, "O": 0.41, "Hf": 0.58, "Dy": 0.0, "Ra": 0.0}, "threshold_shift_V": -0.274, "largest_force_left_eV_per_angstrom": 0.099, "dopants": {"Dy": {"effective_coordination_number": 4.81, "oxygen_bond_angstrom": 2.256, "share_of_its_oxygens_on_Si": 0.33, "share_of_its_oxygens_on_Hf": 0.78}, "Ra": {"effective_coordination_number": 6.82, "oxygen_bond_angstrom": 2.859, "share_of_its_oxygens_on_Si": 0.21, "share_of_its_oxygens_on_Hf": 0.86}}, "Si_O_Si_bridges": 45, "oxygens_on_one_Si": 6, "O_O_bonds": 0}, "structure_from_the_learned_potentials": {"cell_angstrom": [10.5, 10.5, 28.0], "elements": "Si O Si O O Si Si O Si O O O O Si O Si O O O O Si O Si O O Si Si Si O O O O Si O O Si O O O Si O O O Si O Si O O O O O O O Si Si O O O O O O O Si Si Si O Si O O Si O O O Hf O O O Hf Hf O Hf O O O O O O O O O O Hf O O O Hf O O O Hf O O O O O Hf O O O Hf O Hf O Hf Hf O Hf O O O O O Hf Hf O Hf Hf O O O Hf O Hf Hf O O Hf O O O Hf O Hf Hf Dy O O O Dy O Ra O Ra", "tags": "000011000110111111111010000111101010110101001101010011001110000000001100122111212212122122211111112122112221221221221211122211112212211221222111111111111", "positions_angstrom": [[4.75, 7.036, 8.575], [2.42, 5.132, 5.829], [0.911, 1.338, 6.094], [9.968, 1.146, 5.325], [8.372, 0.626, 11.896], [7.305, 5.626, 9.267], [4.015, 5.354, 6.207], [6.361, 6.863, 8.785], [9.177, 10.267, 5.758], [10.157, 7.558, 9.661], [5.676, 0.554, 11.722], [8.077, 5.046, 7.928], [0.252, 2.099, 14.086], [4.274, 0.755, 10.898], [6.278, 4.65, 10.141], [9.922, 6.296, 10.696], [2.762, 4.367, 10.293], [1.029, 8.857, 14.316], [4.517, 0.838, 9.322], [1.958, 8.836, 9.538], [1.631, 4.869, 9.245], [4.184, 5.686, 7.816], [3.018, 8.394, 10.686], [8.884, 2.545, 8.04], [4.571, 6.675, 5.418], [6.017, 2.934, 6.182], [1.333, 4.062, 6.422], [7.06, 1.292, 11.252], [2.472, 7.956, 12.116], [6.96, 5.071, 12.841], [3.474, 9.917, 11.251], [9.097, 10.41, 7.398], [0.154, 3.143, 12.863], [2.568, 8.235, 5.438], [3.41, 1.998, 11.398], [8.727, 3.839, 7.066], [0.476, 10.433, 12.053], [7.071, 1.228, 9.648], [7.56, 3.459, 5.977], [8.183, 4.866, 13.947], [10.188, 4.301, 6.429], [6.845, 2.771, 11.856], [1.618, 2.688, 5.588], [0.97, 7.788, 8.79], [1.849, 6.403, 8.777], [9.907, 0.847, 11.321], [4.386, 8.223, 7.514], [10.264, 2.417, 11.475], [6.209, 0.022, 7.434], [9.823, 0.573, 9.755], [0.701, 8.116, 7.256], [10.209, 9.089, 5.237], [1.813, 3.58, 12.66], [3.111, 3.58, 11.634], [6.171, 10.5, 5.804], [0.667, 1.459, 7.694], [8.35, 5.997, 10.428], [4.561, 4.154, 12.164], [4.184, 7.481, 10.039], [5.818, 1.536, 5.342], [7.659, 10.104, 5.228], [1.819, 3.884, 7.944], [4.148, 8.184, 5.892], [5.887, 1.155, 8.543], [1.2, 8.951, 5.952], [4.926, 4.071, 5.789], [9.696, 1.158, 8.284], [5.078, 9.391, 5.302], [10.323, 6.662, 12.18], [6.154, 4.259, 11.71], [1.77, 10.483, 5.964], [5.759, 2.565, 7.752], [6.907, 7.619, 19.104], [4.324, 2.482, 22.348], [0.324, 9.485, 20.76], [6.79, 4.373, 19.045], [1.541, 4.726, 15.003], [5.753, 9.303, 18.616], [6.99, 7.732, 21.245], [1.422, 2.203, 16.768], [4.327, 5.98, 22.347], [3.181, 0.732, 22.77], [6.536, 2.45, 17.012], [5.623, 7.73, 22.717], [1.684, 6.438, 17.04], [0.326, 5.984, 20.759], [5.575, 9.484, 20.761], [8.625, 6.225, 14.639], [0.372, 4.232, 22.714], [8.1, 2.482, 20.956], [8.103, 5.982, 20.954], [2.069, 2.643, 14.963], [9.025, 2.762, 17.904], [4.278, 9.945, 17.42], [4.073, 4.911, 17.822], [5.554, 5.99, 18.641], [7.215, 9.359, 17.206], [1.521, 0.774, 19.177], [8.431, 4.232, 22.767], [0.432, 6.119, 18.56], [5.572, 2.483, 20.761], [3.183, 7.733, 22.769], [3.858, 3.444, 15.43], [1.686, 7.827, 19.124], [0.321, 2.481, 20.757], [9.576, 2.481, 22.344], [3.18, 4.232, 22.772], [6.664, 0.604, 19.101], [5.622, 4.231, 22.717], [9.579, 9.481, 22.348], [9.785, 0.369, 17.824], [9.576, 5.981, 22.345], [0.374, 0.733, 22.716], [7.727, 4.195, 17.186], [1.739, 4.232, 21.244], [2.853, 9.483, 20.957], [3.035, 8.279, 17.232], [5.575, 5.981, 20.76], [9.478, 8.317, 15.825], [9.66, 7.871, 18.57], [1.185, 4.198, 19.0], [8.433, 0.734, 22.772], [4.326, 9.482, 22.346], [6.989, 0.732, 21.246], [6.74, 6.048, 16.967], [0.44, 9.467, 18.69], [8.254, 7.532, 17.134], [7.673, 3.853, 15.104], [2.85, 2.483, 20.959], [2.854, 5.981, 20.957], [7.874, 0.95, 17.411], [5.623, 0.734, 22.719], [1.739, 0.731, 21.242], [3.148, 5.35, 16.076], [4.38, 7.675, 18.618], [8.101, 9.482, 20.964], [1.741, 7.732, 21.243], [2.772, 0.846, 14.124], [8.432, 7.729, 22.771], [0.374, 7.733, 22.716], [6.989, 4.232, 21.243], [9.302, 5.566, 17.5], [2.045, 9.809, 13.031], [0.406, 2.371, 18.49], [0.17, 6.774, 14.316], [9.546, 4.268, 13.177], [1.434, 9.475, 16.968], [8.279, 0.738, 15.511], [10.276, 10.299, 15.533], [0.219, 4.964, 10.06], [5.906, 1.775, 14.578], [3.756, 7.193, 15.716], [4.272, 2.234, 18.378]]}, "structure_after_r2SCAN": {"cell_angstrom": [10.5, 10.5, 28.0], "elements": "Si O Si O O Si Si O Si O O O O Si O Si O O O O Si O Si O O Si Si Si O O O O Si O O Si O O O Si O O O Si O Si O O O O O O O Si Si O O O O O O O Si Si Si O Si O O Si O O O Hf O O O Hf Hf O Hf O O O O O O O O O O Hf O O O Hf O O O Hf O O O O O Hf O O O Hf O Hf O Hf Hf O Hf O O O O O Hf Hf O Hf Hf O O O Hf O Hf Hf O O Hf O O O Hf O Hf Hf Dy O O O Dy O Ra O Ra", "tags": "000011000110111111111010000111101010110101001101010011001110000000001100122111212212122122211111112122112221221221221211122211112212211221222111111111111", "positions_angstrom": [[4.75, 7.036, 8.575], [2.42, 5.132, 5.829], [0.911, 1.338, 6.094], [9.968, 1.146, 5.325], [8.303, 0.548, 11.888], [7.298, 5.619, 9.281], [4.015, 5.354, 6.207], [6.361, 6.863, 8.785], [9.177, 10.267, 5.758], [10.208, 7.571, 9.733], [5.627, 0.471, 11.699], [8.077, 5.046, 7.928], [0.249, 1.944, 14.031], [4.216, 0.709, 10.896], [6.301, 4.644, 10.196], [9.917, 6.283, 10.732], [2.777, 4.347, 10.267], [0.896, 8.523, 14.264], [4.514, 0.808, 9.321], [1.992, 8.855, 9.45], [1.629, 4.864, 9.253], [4.184, 5.686, 7.816], [3.004, 8.376, 10.626], [8.884, 2.545, 8.04], [4.571, 6.675, 5.418], [6.017, 2.934, 6.182], [1.333, 4.062, 6.422], [7.004, 1.227, 11.247], [2.393, 7.812, 11.975], [6.966, 4.934, 12.927], [3.412, 9.872, 11.257], [9.097, 10.41, 7.398], [0.165, 3.099, 12.925], [2.568, 8.235, 5.438], [3.371, 1.966, 11.394], [8.727, 3.839, 7.066], [0.386, 10.358, 12.032], [7.065, 1.218, 9.642], [7.56, 3.459, 5.977], [8.088, 4.61, 14.101], [10.188, 4.301, 6.429], [6.774, 2.69, 11.87], [1.618, 2.688, 5.588], [0.97, 7.788, 8.79], [1.842, 6.397, 8.768], [9.84, 0.834, 11.349], [4.386, 8.223, 7.514], [10.135, 2.414, 11.549], [6.209, 0.022, 7.434], [9.812, 0.608, 9.763], [0.701, 8.116, 7.256], [10.209, 9.089, 5.237], [1.749, 3.598, 12.578], [3.077, 3.557, 11.625], [6.171, 10.5, 5.804], [0.667, 1.459, 7.694], [8.349, 6.032, 10.412], [4.531, 4.121, 12.164], [4.196, 7.477, 10.026], [5.818, 1.536, 5.342], [7.659, 10.104, 5.228], [1.819, 3.884, 7.944], [4.148, 8.184, 5.892], [5.887, 1.155, 8.543], [1.2, 8.951, 5.952], [4.926, 4.071, 5.789], [9.696, 1.158, 8.284], [5.078, 9.391, 5.302], [10.231, 6.561, 12.253], [6.132, 4.195, 11.756], [1.77, 10.483, 5.964], [5.759, 2.565, 7.752], [6.853, 7.003, 19.211], [4.244, 1.859, 22.446], [0.244, 8.863, 20.858], [6.72, 3.765, 19.129], [1.488, 4.241, 15.111], [5.733, 8.69, 18.708], [6.91, 7.109, 21.344], [1.242, 1.556, 16.817], [4.247, 5.358, 22.445], [3.101, 0.11, 22.868], [6.498, 1.872, 17.035], [5.543, 7.108, 22.816], [1.636, 5.862, 17.167], [0.246, 5.361, 20.858], [5.494, 8.862, 20.86], [8.443, 5.944, 14.918], [0.291, 3.609, 22.813], [8.02, 1.859, 21.055], [8.022, 5.36, 21.053], [1.964, 2.177, 15.098], [8.941, 2.162, 18.008], [4.23, 9.351, 17.564], [3.997, 4.364, 17.916], [5.497, 5.398, 18.744], [7.175, 8.726, 17.27], [1.442, 0.158, 19.277], [8.35, 3.61, 22.866], [0.356, 5.503, 18.642], [5.492, 1.861, 20.859], [3.102, 7.11, 22.867], [3.775, 2.936, 15.511], [1.609, 7.226, 19.236], [0.241, 1.858, 20.855], [9.496, 1.858, 22.443], [3.1, 3.61, 22.871], [6.61, -0.009, 19.183], [5.542, 3.608, 22.816], [9.498, 8.858, 22.446], [9.697, -0.224, 17.976], [9.495, 5.358, 22.443], [0.294, 0.11, 22.815], [7.646, 3.592, 17.283], [1.659, 3.61, 21.342], [2.772, 8.86, 21.056], [2.984, 7.715, 17.394], [5.494, 5.359, 20.858], [9.567, 7.835, 15.962], [9.594, 7.245, 18.598], [1.104, 3.573, 19.083], [8.352, 0.111, 22.87], [4.246, 8.86, 22.445], [6.909, 0.11, 21.345], [6.658, 5.445, 17.06], [0.349, 8.844, 18.793], [8.22, 6.914, 17.098], [7.606, 3.462, 15.123], [2.769, 1.86, 21.057], [2.773, 5.358, 21.056], [7.801, 0.364, 17.483], [5.542, 0.111, 22.817], [1.659, 0.109, 21.341], [3.111, 4.843, 16.171], [4.329, 7.083, 18.758], [8.021, 8.86, 21.062], [1.661, 7.11, 21.342], [2.659, 0.465, 14.144], [8.352, 7.107, 22.87], [0.293, 7.111, 22.814], [6.908, 3.61, 21.342], [9.249, 4.95, 17.548], [1.868, 9.54, 12.993], [0.312, 1.744, 18.607], [0.057, 6.435, 14.417], [9.572, 4.225, 13.391], [1.391, 8.899, 17.095], [8.289, 0.177, 15.604], [10.306, 9.824, 15.714], [0.217, 4.968, 10.062], [5.913, 1.384, 14.564], [3.689, 6.696, 15.828], [4.188, 1.649, 18.446]]}, "notes_on_the_results": {"known_limit": "Where our DFT code holds a lanthanide's 4f shell in the core, it uses pslibrary's PAW files with an added f projector. That projector was set by agreement with VASP, so a repeat in VASP isn't wholly independent. "}, "run_times": ["melt and quench of 2 cells with the learned potential PET-MAD, 64 runs (153 atoms): 2,595 to 5,361 s each on 4 vCPUs (AMD EPYC, Intel Xeon).", "r²SCAN relaxation in our DFT code, 128 runs (153 atoms): 208 to 2,687 s each on 16 vCPUs (AMD EPYC, Intel Xeon).", "HSE06 single point in our DFT code, 4 runs (153 atoms): 413 to 945 s each on 16 vCPUs (AMD EPYC, Intel Xeon)."]}